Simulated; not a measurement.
{"formula": "KBeGaBr4", "space_group": "P2_1/m", "property": "spin–orbit splittings at the band edges", "method": {"name": "r²SCAN with spin–orbit coupling", "program": "dft", "known_error": "In our tests on 11 semiconductors with no atom heavier than tellurium, r²SCAN's split-off energies were typically 5% under the measured ones (in Carrier and Wei, arXiv:cond-mat/0403409), while its gaps are usually too narrow, and its spin splittings have had only one test against measurement (Sakano et al., arXiv:1205.3005)."}, "notes": ["The bands, and so the gap, were made self-consistent with spin–orbit coupling, with no atom moved.", "The crystal has an inversion, which with time reversal keeps every level twofold, so no band's spins are split.", "Coordinates of k are in the reciprocal axes of the conventional cell.", "The remaining notes are on the crystal's structure and ground state.", "The gap of a halide in r²SCAN+rVV10 is typically 25 to 35% too narrow, by our tests."], "structure": {"cell": {"a": 6.716, "b": 7.014, "c": 8.988, "beta": 108.52}, "sites": [["K", "2e", 0.2046, 0.25, 0.032], ["Be", "2e", 0.8048, 0.25, 0.2233], ["Ga", "2e", 0.271, 0.25, 0.5612], ["Br", "2e", 0.5839, 0.25, 0.3544], ["Br", "2e", 0.6605, 0.25, 0.968], ["Br", "4f", 0.0175, 0.0037, 0.2912]], "relaxed_in": "r²SCAN+rVV10", "starting_structure": "a calculated one from the Alexandria database"}, "values": {"r²SCAN_gap_without_the_coupling_eV": 4.16, "r²SCAN_gap_with_the_coupling_eV": 4.12, "valence_top_at": "near k = (0, 0.42, 0.5)", "conduction_bottom_at": "zone-boundary point k = (0, 0, 0.5)", "valence_spin_splitting_meV": 0, "valence_spin_splitting_coefficient_α_eV_Å": 0, "conduction_spin_splitting_meV": 0, "conduction_spin_splitting_coefficient_α_eV_Å": 0}, "ground_state": {"method": "r²SCAN+rVV10", "program": "dft", "energy_above_hull_meV_per_atom": 56, "magnetic_order": "none"}, "notes_on_the_results": {"notes": ["Without the coupling, neither edge is a threefold level that lies clear of the other bands, so no split-off energy is given."]}, "run_times": {"this_property": ["r²SCAN single point, 2 runs (14 atoms): 13 s (24 k-points) and 25 s (96 k-points) on 4 vCPUs (Intel Xeon).", "r²SCAN single point with band energies, 3 runs (14 atoms, 24 k-points): from 10 s (bands at 86 k-points) to 17 s (bands at 37 k-points) on 16 vCPUs (Intel Xeon), summing to 39 s.", "r²SCAN+SOC single point with band energies (14 atoms, 24 k-points, with a search for the band edges over many further k-points): 17 s on 16 vCPUs (Intel Xeon).", "Together these used 17 vCPU-minutes."]}}